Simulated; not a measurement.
{"formula": "Sr2SiO4", "space_group": "Fddd", "property": "infrared spectrum", "method": {"name": "r²SCAN, from the harmonic vibrations at Γ and the Born charges", "program": "dft", "known_error": "In our tests of r²SCAN on 200 measured infrared and Raman lines of 41 crystals, half of the frequencies were within 1.6% and nine in ten within 7%, soft ones worst, but no intensity was compared with a measurement."}, "notes": ["By symmetry, the optical modes are 4Ag + 6B1g + 5B2g + 6B3g, seen in Raman spectra alone; 5B1u + 4B2u + 5B3u, seen in infrared spectra alone; and 4Au, seen in neither.", "Only a few kinds of bond are examined in naming a mode's motion, so it may also stretch others.", "The lines are at their harmonic, transverse frequencies. Stability away from Γ wasn't calculated. Intensities are areas, averaged over directions and for a mole of the formula as it's written. A relative one has the largest as 100, and is null where symmetry forbids the line. Brackets give the direction of the field that is absorbed. Only the main shares of the kinetic energy are given.", "The remaining notes are on the crystal's structure and ground state.", "The gap in r²SCAN is typically 20 to 30% too narrow, by our tests."], "caution": "Some of these results are doubtful; see the notes after them.", "values": {"infrared_active_lines": 14, "strongest_line_cm-1": 872, "its_intensity_km_per_mol": 829, "total_intensity_km_per_mol": 4082, "highest_polar_longitudinal_frequency_cm-1": 969, "lines": [{"frequency_cm-1": 66, "symmetry": "B3g", "relative_intensity": null, "raman_active": true, "kinetic_energy": "Sr 81%, O 16%"}, {"frequency_cm-1": 73, "symmetry": "B2g", "relative_intensity": null, "raman_active": true, "kinetic_energy": "Sr 75%, O 16%"}, {"frequency_cm-1": 111, "symmetry": "B3u (∥ a)", "relative_intensity": 0, "raman_active": false, "kinetic_energy": "Sr 90%"}, {"frequency_cm-1": 128, "symmetry": "B1g", "relative_intensity": null, "raman_active": true, "kinetic_energy": "Sr 50%, O 34%, Si 16%"}, {"frequency_cm-1": 130, "symmetry": "B3g", "relative_intensity": null, "raman_active": true, "kinetic_energy": "Sr 81%"}, {"frequency_cm-1": 147, "symmetry": "Ag", "relative_intensity": null, "raman_active": true, "kinetic_energy": "Sr 99%"}, {"frequency_cm-1": 158, "symmetry": "Au", "relative_intensity": null, "raman_active": false, "kinetic_energy": "Sr 100%"}, {"frequency_cm-1": 169, "symmetry": "B1u (∥ c)", "relative_intensity": 0, "raman_active": false, "kinetic_energy": "Sr 91%"}, {"frequency_cm-1": 180, "symmetry": "B1g", "relative_intensity": null, "raman_active": true, "kinetic_energy": "O 63%, Sr 35%", "motion": "turns SiO₄ groups"}, {"frequency_cm-1": 190, "symmetry": "B2g", "relative_intensity": null, "raman_active": true, "kinetic_energy": "O 99%", "motion": "turns SiO₄ groups"}, {"frequency_cm-1": 190, "symmetry": "B3u (∥ a)", "relative_intensity": 47, "raman_active": false, "kinetic_energy": "O 52%, Sr 32%, Si 16%", "motion": "shifts SiO₄ groups"}, {"frequency_cm-1": 194, "symmetry": "B2u (∥ b)", "relative_intensity": 33, "raman_active": false, "kinetic_energy": "O 62%, Sr 27%"}, {"frequency_cm-1": 198, "symmetry": "B1g", "relative_intensity": null, "raman_active": true, "kinetic_energy": "Sr 95%"}, {"frequency_cm-1": 202, "symmetry": "B3g", "relative_intensity": null, "raman_active": true, "kinetic_energy": "O 53%, Sr 25%, Si 23%", "motion": "shifts SiO₄ groups"}, {"frequency_cm-1": 216, "symmetry": "B1u (∥ c)", "relative_intensity": 29, "raman_active": false, "kinetic_energy": "O 62%, Sr 24%"}, {"frequency_cm-1": 236, "symmetry": "B2g", "relative_intensity": null, "raman_active": true, "kinetic_energy": "O 56%, Sr 25%, Si 19%", "motion": "shifts SiO₄ groups"}, {"frequency_cm-1": 252, "symmetry": "B3u (∥ a)", "relative_intensity": 4, "raman_active": false, "kinetic_energy": "O 89%", "motion": "turns SiO₄ groups"}, {"frequency_cm-1": 256, "symmetry": "B1g", "relative_intensity": null, "raman_active": true, "kinetic_energy": "O 63%, Si 19%, Sr 18%", "motion": "shifts SiO₄ groups"}, {"frequency_cm-1": 260, "symmetry": "B2u (∥ b)", "relative_intensity": 16, "raman_active": false, "kinetic_energy": "O 88%", "motion": "turns SiO₄ groups"}, {"frequency_cm-1": 269, "symmetry": "B1u (∥ c)", "relative_intensity": 20, "raman_active": false, "kinetic_energy": "O 74%, Sr 18%", "motion": "turns SiO₄ groups"}, {"frequency_cm-1": 274, "symmetry": "B3g", "relative_intensity": null, "raman_active": true, "kinetic_energy": "O 87%", "motion": "turns SiO₄ groups"}, {"frequency_cm-1": 351, "symmetry": "Ag", "relative_intensity": null, "raman_active": true, "kinetic_energy": "O 100%", "motion": "bends SiO₄ groups"}, {"frequency_cm-1": 386, "symmetry": "Au", "relative_intensity": null, "raman_active": false, "kinetic_energy": "O 100%", "motion": "bends SiO₄ groups"}, {"frequency_cm-1": 409, "symmetry": "Ag", "relative_intensity": null, "raman_active": true, "kinetic_energy": "O 100%", "motion": "bends SiO₄ groups"}, {"frequency_cm-1": 466, "symmetry": "Au", "relative_intensity": null, "raman_active": false, "kinetic_energy": "O 100%", "motion": "bends SiO₄ groups"}, {"frequency_cm-1": 468, "symmetry": "B1u (∥ c)", "relative_intensity": 26, "raman_active": false, "kinetic_energy": "O 76%, Si 23%", "motion": "bends SiO₄ groups"}, {"frequency_cm-1": 478, "symmetry": "B3u (∥ a)", "relative_intensity": 13, "raman_active": false, "kinetic_energy": "O 74%, Si 25%", "motion": "bends SiO₄ groups"}, {"frequency_cm-1": 498, "symmetry": "B3g", "relative_intensity": null, "raman_active": true, "kinetic_energy": "O 77%, Si 22%", "motion": "bends SiO₄ groups"}, {"frequency_cm-1": 504, "symmetry": "B1g", "relative_intensity": null, "raman_active": true, "kinetic_energy": "O 81%, Si 17%", "motion": "bends SiO₄ groups"}, {"frequency_cm-1": 528, "symmetry": "B2u (∥ b)", "relative_intensity": 25, "raman_active": false, "kinetic_energy": "O 74%, Si 26%", "motion": "bends SiO₄ groups"}, {"frequency_cm-1": 556, "symmetry": "B2g", "relative_intensity": null, "raman_active": true, "kinetic_energy": "O 76%, Si 24%", "motion": "bends SiO₄ groups"}, {"frequency_cm-1": 817, "symmetry": "Au", "relative_intensity": null, "raman_active": false, "kinetic_energy": "O 100%", "motion": "stretches Si–O symmetrically"}, {"frequency_cm-1": 823, "symmetry": "Ag", "relative_intensity": null, "raman_active": true, "kinetic_energy": "O 100%", "motion": "stretches Si–O symmetrically"}, {"frequency_cm-1": 832, "symmetry": "B1u (∥ c)", "relative_intensity": 84, "raman_active": false, "kinetic_energy": "O 57%, Si 43%", "motion": "stretches Si–O antisymmetrically"}, {"frequency_cm-1": 865, "symmetry": "B3g", "relative_intensity": null, "raman_active": true, "kinetic_energy": "O 55%, Si 45%", "motion": "stretches Si–O antisymmetrically"}, {"frequency_cm-1": 867, "symmetry": "B1g", "relative_intensity": null, "raman_active": true, "kinetic_energy": "O 56%, Si 44%", "motion": "stretches Si–O antisymmetrically"}, {"frequency_cm-1": 872, "symmetry": "B3u (∥ a)", "relative_intensity": 100, "raman_active": false, "kinetic_energy": "O 52%, Si 48%", "motion": "stretches Si–O antisymmetrically"}, {"frequency_cm-1": 890, "symmetry": "B2u (∥ b)", "relative_intensity": 94, "raman_active": false, "kinetic_energy": "O 52%, Si 47%", "motion": "stretches Si–O antisymmetrically"}, {"frequency_cm-1": 902, "symmetry": "B2g", "relative_intensity": null, "raman_active": true, "kinetic_energy": "O 53%, Si 47%", "motion": "stretches Si–O antisymmetrically"}]}, "structure": {"origin_choice": 2, "cell": {"a": 6.404, "b": 10.188, "c": 12.957}, "sites": [["Sr", "16f", 0.125, 0.4396, 0.125], ["Si", "8a", 0.125, 0.125, 0.125], ["O", "32h", 0.026, 0.2762, 0.4422]], "relaxed_in": "r²SCAN", "starting_structure": "a calculated one from the Open Quantum Materials Database"}, "ground_state": {"method": "r²SCAN", "program": "dft", "energy_above_hull_meV_per_atom": 53, "magnetic_order": "none"}, "notes_on_the_results": {"notes": ["The second strongest line, at 890 cm⁻¹, is 94% as strong as the strongest, so a small error could make them change places.", "The Born charges, as means over directions and each element's atoms, are 2.43 for Sr, 2.86 for Si and −1.93 for O. A line's dipole needn't follow from the mean Born charges, since their principal values run from −2.42 to −1.52 for O.", "The remaining notes are on the crystal's structure and ground state.", "The crystal lies 53 meV per atom above another structure of this formula, one from the Materials Project in space group P2_1/c."]}, "run_times": {"this_property": ["r²SCAN DFPT Γ-point phonons, permittivity and Born charges with their ground state (14 atoms, 45 k-points, further k-points of its own for the field's response): 21 s on 16 vCPUs (Intel Xeon)."]}}